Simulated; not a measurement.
{"material": "P2₁/m TaSe₃(001) on P6₃/mcm Zr₅Al₃C(10-10)", "family": "joints between two conductors", "design": {"substrate": "Zr5Al3C", "film": "TaSe3", "fit": 1}, "method": "One abrupt interface between two stoichiometric slabs in vacuum, at 0 K, with the film strained to the substrate. Indices are on the axes of each space group's standard setting. Each crystal was relaxed beforehand in r²SCAN+rVV10 in VASP. The learned potential PET-MAD ranked its faces and endings, and with D3 chose the arrangement, and but for magnetic metals and some other magnets set the film's thinning and inner displacements and each slab's far face, which DFT holds as they are. r²SCAN+rVV10 in our DFT code (PAW, 480 eV, dipole correction) relaxed up to 6 Å on each side of the interface, and the same atoms of each slab alone, for up to three pairs of endings. The values are those of the pair with the highest work of separation less the cost of its two cuts, which is the potential's less what the bare slabs gain in DFT.", "check_against_measurements": {"summary": "The works were compared with published values for 30 pairs. The 6 pairs of solid elements, whose values rest on estimated surface energies, were 0.27 J/m² off (root mean square), but the 24 of a metal on a carbide, nitride or boride, mostly measured as liquid drops and then raised by 28% (the median by which the solid metals' calculated surface energies exceed their liquids' measured surface tensions), were 1.3 J/m² too high on average, and their differences hardly beat predicting none (1.15 against 1.26 J/m²). The work functions of 41 faces, nearly all of elements, were 0.31 eV off, and 0.11 eV too low on average. Works between other compounds, and the distance, are unchecked. About a fifth of the library was added after this comparison: most of its magnets, ordered alloys and semimetals, every crystal of over 24 atoms, and those with Pr, Nd or a noble gas.", "properties": {"work of separation": {"bar": "missed, with an error in a change of 1.18 J/m², against a bar of 0.45 and 1.44 for predicting no change", "least_change_taken_as_resolved": "1.45 J/m²"}, "contact potential": {"bar": "missed, with an error in a change of 0.41 eV, against a bar of 0.30 and 0.82 for predicting no change", "least_change_taken_as_resolved": "0.45 eV"}}}, "warnings": ["Nothing tests how far the two crystals would react in time, or whether this interface could be grown. Other faces, endings or oxygen contents can give very different values."], "caution": "Some of these results are doubtful; see the notes after them.", "substrate": {"formula": "Zr5Al3C", "space_group": "P6_3/mcm", "lattice_lengths_A": [8.297, 8.297, 5.617], "face": "(10-10)", "cells_in_the_ending": 1, "outer_planes_before_relaxing": "Al₂, Zr₂ at 0.5 Å, Zr₂ at 1.3 Å, Zr₂Al₂C₂ at 2.9 Å", "on_the_relaxed_bare_face": "each element's outermost atom lies at a depth of 0.0 Å for Al, 0.5 Å for Zr and 2.9 Å for C", "bare_work_function_eV": 4.68}, "film": {"formula": "TaSe3", "space_group": "P2_1/m", "lattice_lengths_A": [9.876, 3.516, 10.539], "face": "(001)", "cells_in_the_ending": 1, "outer_planes_before_relaxing": "Se, Se₂ at 0.6 Å, Ta at 1.1 Å, Ta at 2.5 Å", "on_the_relaxed_bare_face": "each element's outermost atom lies at a depth of 0.0 Å for Se and 1.4 Å for Ta", "note": "The lattice lengths are the unstrained crystal's, and the bare levels the strained film's.", "bare_work_function_eV": 5.61}, "fit": "4 cells of TaSe₃(001) on 3 of Zr₅Al₃C(10-10), with [100] along [1-213], in 139.8 Å² and 236 atoms; the film is strained by +2.7% and −2.0% in the plane and +0.2% along its normal", "values": {"work_of_separation_J_per_m2": 1.8, "shortest_distance_across_A": 2.33, "contact_potential_eV": 0.93}, "standard_errors": {}, "definitions": {"work_of_separation_J_per_m2": "The energy to part the interface into two relaxed slabs, with the film still strained.", "shortest_distance_across_A": "The shortest distance between an atom of the substrate and one of the film.", "contact_potential_eV": "The film's work function less the substrate's, on the bare faces that join."}, "search": ["the learned potential PET-MAD, with D3's dispersion, relaxed 32 placings, and has a work of separation of 2.09 J/m² for this one", "Zr₅Al₃C ends, before relaxing and in one cell of its face, in Al₂, Zr₂ at 0.5 Å, Zr₂ at 1.3 Å, Zr₂Al₂C₂ at 2.9 Å", "TaSe₃ ends, before relaxing and in one cell of its face, in Se, Se₂ at 0.6 Å, Ta at 1.1 Å, Ta at 2.5 Å"], "other_endings": [], "bonding": "shortest distance across 2.33 Å (Se–Al, the film's atom first); contacts within 1.17 times their covalent radii and 0.7 Å of both atoms' shortest: Se–Al 5.0 per nm² at 2.33–2.57 Å, Se–Zr 14.3 per nm² at 2.65–3.10 Å, Ta–Al 1.4 per nm² at 2.80–3.10 Å, Ta–Zr 0.7 per nm² at 3.25 Å", "structure": {"cell_A": [[5.617, 8.297, 0.0], [-11.234, 8.297, 0.0], [0.0, 0.0, 48.0]], "symbols": "Al Al Zr Zr Zr Zr Zr Zr Al Al C C Zr Zr Zr Zr Al Al Al Al Zr Zr Zr Zr Zr Zr Al Al C C Zr Zr Zr Zr Al Al Al Al Zr Zr Zr Zr Zr Zr Al Al C C Zr Zr Zr Zr Al Al Al Al Zr Zr Zr Zr Zr Zr Al Al C C Zr Zr Zr Zr Al Al Al Al Zr Zr Zr Zr Zr Zr Al Al C C Zr Zr Zr Zr Al Al Al Al Zr Zr Zr Zr Zr Zr Al Al C C Zr Zr Zr Zr Al Al Se Se Se Ta Ta Se Se Se Se Se Se Ta Ta Se Se Se Se Se Se Ta Ta Se Se Se Se Se Se Ta Ta Se Se Se Se Se Se Ta Ta Se Se Se Se Se Se Ta Ta Se Se Se Se Se Se Ta Ta Se Se Se Se Se Se Ta Ta Se Se Se Se Se Se Ta Ta Se Se Se Se Se Se Ta Ta Se Se Se Se Se Se Ta Ta Se Se Se Se Se Se Ta Ta Se Se Se Se Se Se Ta Ta Se Se Se Se Se Se Ta Ta Se Se Se Se Se Se Ta Ta Se Se Se Se Se Se Ta Ta Se Se Se", "substrate_atoms": 108, "positions_from_the_learned_potential_A": [[-7.02, 5.8, 7.41], [-4.21, 10.8, 7.41], [-11.23, 8.3, 7.91], [-8.43, 8.3, 7.91], [-4.21, 13.38, 8.73], [-1.4, 11.51, 8.73], [-7.02, 6.01, 10.28], [-4.21, 10.57, 10.28], [-1.41, 9.09, 10.27], [-9.83, 7.5, 10.27], [-5.62, 12.44, 10.31], [-2.81, 12.44, 10.31], [-1.4, 11.51, 11.9], [-4.21, 13.38, 11.9], [-5.62, 8.3, 12.67], [-2.81, 8.3, 12.67], [-4.21, 10.78, 13.16], [-7.02, 5.81, 13.16], [-1.4, 9.96, 14.58], [-4.21, 14.93, 14.58], [-5.62, 12.45, 15.07], [-2.81, 12.45, 15.07], [-4.21, 9.26, 15.82], [-7.03, 7.34, 15.78], [-1.42, 10.16, 17.46], [-4.2, 14.73, 17.46], [-1.39, 13.17, 17.53], [-4.22, 11.7, 17.57], [-5.63, 8.32, 17.32], [-2.84, 8.29, 17.42], [-7.06, 7.35, 18.88], [-4.28, 9.23, 18.96], [-5.62, 12.38, 20.1], [-2.77, 12.44, 20.03], [-4.22, 14.99, 20.26], [-1.36, 9.83, 20.16], [-7.02, 14.09, 7.41], [1.4, 2.5, 7.41], [0.01, 8.3, 7.91], [2.81, 8.3, 7.91], [1.41, 5.08, 8.73], [-7.02, 11.51, 8.73], [-7.02, 14.31, 10.28], [1.41, 2.28, 10.28], [-7.02, 9.09, 10.27], [1.41, 7.5, 10.27], [0.0, 4.15, 10.31], [-8.42, 12.44, 10.31], [-7.02, 11.51, 11.9], [1.41, 5.08, 11.9], [-0.0, 0.0, 12.67], [-8.43, 8.3, 12.67], [1.4, 2.49, 13.16], [-7.02, 14.11, 13.16], [-7.02, 9.96, 14.58], [1.4, 6.63, 14.58], [0.0, 4.15, 15.07], [-8.43, 12.45, 15.07], [-9.85, 9.26, 15.79], [4.21, 7.35, 15.81], [-7.02, 10.19, 17.36], [1.4, 6.44, 17.48], [-6.93, 13.21, 17.5], [1.36, 3.4, 17.54], [-0.0, 0.01, 17.36], [-8.45, 8.32, 17.32], [4.25, 7.33, 18.94], [-9.86, 9.21, 18.92], [0.08, 4.06, 20.13], [2.83, 4.33, 19.89], [1.26, 6.63, 20.26], [-7.24, 9.93, 20.01], [-1.41, 5.8, 7.41], [1.4, 10.8, 7.41], [-5.61, 8.3, 7.91], [-2.81, 8.3, 7.91], [-4.21, 5.08, 8.73], [-1.4, 3.21, 8.73], [-1.4, 6.01, 10.28], [1.41, 10.57, 10.28], [4.21, 9.09, 10.27], [-4.21, 7.5, 10.27], [0.0, 12.44, 10.31], [-2.81, 4.15, 10.31], [-1.4, 3.21, 11.9], [-4.21, 5.08, 11.9], [-0.0, 8.3, 12.67], [2.81, 8.3, 12.67], [1.4, 10.78, 13.16], [-1.4, 5.81, 13.16], [-1.4, 1.66, 14.58], [-4.21, 6.63, 14.58], [0.0, 12.45, 15.07], [-2.81, 4.15, 15.07], [1.4, 9.24, 15.86], [-1.41, 7.35, 15.85], [-1.42, 1.87, 17.46], [-4.23, 6.43, 17.44], [-1.33, 4.9, 17.54], [-4.21, 3.37, 17.54], [-0.02, 8.29, 17.43], [2.8, 8.29, 17.4], [-1.46, 7.33, 19.02], [1.4, 9.18, 19.04], [0.05, 12.31, 20.02], [-2.79, 4.24, 19.95], [-4.52, 6.56, 20.19], [-1.42, 1.59, 20.2], [4.21, 9.3, 40.59], [2.35, 6.78, 39.89], [2.11, 3.49, 39.64], [4.87, 7.26, 39.18], [1.25, 5.24, 37.9], [4.05, 9.1, 37.5], [1.52, 2.64, 37.36], [3.74, 5.7, 37.18], [1.3, 5.29, 35.15], [3.51, 8.36, 35.04], [1.05, 1.87, 34.77], [3.8, 5.76, 34.45], [0.23, 3.69, 33.06], [2.94, 7.47, 32.7], [2.75, 4.2, 32.45], [0.67, 1.3, 31.98], [0.45, 3.91, 30.24], [3.99, 9.3, 29.78], [3.8, 6.04, 29.52], [0.89, 1.52, 29.17], [2.93, 7.75, 27.77], [0.06, 3.33, 27.45], [3.23, 5.15, 27.18], [5.43, 8.22, 27.07], [3.06, 7.86, 24.9], [-0.39, 2.64, 25.1], [2.59, 4.34, 24.92], [0.0, 0.12, 24.44], [1.98, 5.95, 22.98], [-1.14, 1.61, 22.61], [4.15, 6.23, 21.52], [1.92, 3.42, 22.22], [1.4, 11.37, 40.59], [-0.45, 8.85, 39.89], [-0.7, 5.56, 39.64], [2.06, 9.33, 39.18], [-1.56, 7.31, 37.9], [1.24, 11.18, 37.5], [-1.29, 4.72, 37.36], [0.93, 7.77, 37.18], [-1.5, 7.36, 35.15], [0.7, 10.43, 35.04], [-1.75, 3.95, 34.77], [0.99, 7.84, 34.45], [-2.57, 5.77, 33.06], [0.13, 9.54, 32.7], [-0.06, 6.27, 32.45], [-2.14, 3.37, 31.98], [-2.36, 5.99, 30.24], [1.18, 11.38, 29.78], [1.0, 8.12, 29.52], [-1.92, 3.59, 29.17], [0.12, 9.82, 27.77], [-2.74, 5.41, 27.45], [0.42, 7.22, 27.18], [2.63, 10.29, 27.07], [0.22, 9.77, 24.95], [-3.18, 4.72, 25.06], [-0.12, 6.44, 24.4], [-2.92, 2.19, 24.42], [-1.2, 8.28, 22.8], [-3.89, 3.62, 22.4], [1.35, 8.4, 21.95], [-1.26, 5.99, 21.42], [-1.41, 13.44, 40.59], [-3.26, 10.92, 39.89], [-3.5, 7.64, 39.64], [-0.75, 11.41, 39.18], [-4.37, 9.38, 37.9], [-1.57, 13.25, 37.5], [-4.1, 6.79, 37.36], [-1.88, 9.84, 37.18], [-4.31, 9.43, 35.15], [-2.11, 12.51, 35.04], [-4.56, 6.02, 34.77], [-1.81, 9.91, 34.45], [-5.38, 7.84, 33.06], [-2.68, 11.62, 32.7], [-2.87, 8.35, 32.45], [-4.95, 5.45, 31.98], [-5.17, 8.06, 30.24], [-1.62, 13.45, 29.78], [-1.81, 10.19, 29.52], [-4.73, 5.66, 29.17], [-2.68, 11.89, 27.77], [-5.55, 7.48, 27.45], [-2.39, 9.3, 27.18], [-0.18, 12.37, 27.07], [-2.57, 12.0, 25.03], [-6.21, 6.42, 24.44], [-2.99, 8.47, 24.65], [0.06, 12.28, 24.42], [-3.75, 10.35, 23.09], [-6.8, 6.11, 21.24], [-1.34, 10.96, 22.31], [-3.46, 8.36, 21.48], [-4.22, 15.52, 40.59], [-6.07, 13.0, 39.89], [-6.31, 9.71, 39.64], [-3.56, 13.48, 39.18], [-7.18, 11.46, 37.9], [-4.38, 15.33, 37.5], [-6.9, 8.86, 37.36], [-4.69, 11.92, 37.18], [-7.12, 11.51, 35.15], [-4.92, 14.58, 35.04], [-7.37, 8.1, 34.77], [-4.62, 11.99, 34.45], [-8.19, 9.92, 33.06], [-5.49, 13.69, 32.7], [-5.68, 10.42, 32.45], [-7.76, 7.52, 31.98], [-7.97, 10.13, 30.24], [-4.43, 15.53, 29.78], [-4.62, 12.27, 29.52], [-7.54, 7.74, 29.17], [-5.49, 13.97, 27.77], [-8.36, 9.55, 27.45], [-5.2, 11.37, 27.18], [-2.99, 14.44, 27.07], [-5.58, 14.12, 25.0], [-8.75, 8.84, 25.09], [-5.72, 10.7, 24.82], [-3.12, 14.62, 24.41], [-6.8, 12.52, 23.14], [-9.55, 7.95, 22.47], [-4.13, 12.91, 22.44], [-6.14, 10.26, 22.07]], "relaxed_positions_A": [[-7.02, 5.8, 7.41], [-4.21, 10.8, 7.41], [-11.23, 8.3, 7.91], [-8.43, 8.3, 7.91], [-4.21, 13.38, 8.73], [-1.4, 11.51, 8.73], [-7.02, 6.01, 10.28], [-4.21, 10.57, 10.28], [-1.41, 9.09, 10.27], [-9.83, 7.5, 10.27], [-5.62, 12.44, 10.31], [-2.81, 12.44, 10.31], [-1.4, 11.51, 11.9], [-4.21, 13.38, 11.9], [-5.62, 8.3, 12.67], [-2.81, 8.3, 12.67], [-4.21, 10.78, 13.16], [-7.02, 5.81, 13.16], [-1.4, 9.96, 14.58], [-4.21, 14.93, 14.58], [-5.62, 12.45, 15.07], [-2.81, 12.45, 15.07], [-4.19, 9.25, 15.86], [-7.02, 7.34, 15.81], [-1.41, 10.15, 17.51], [-4.21, 14.73, 17.47], [-1.42, 13.17, 17.57], [-4.25, 11.72, 17.58], [-5.63, 8.31, 17.37], [-2.83, 8.28, 17.5], [-7.07, 7.35, 18.92], [-4.27, 9.24, 19.03], [-5.65, 12.4, 20.17], [-2.83, 12.43, 20.09], [-4.21, 15.08, 20.3], [-1.35, 9.78, 20.23], [-7.02, 14.09, 7.41], [1.4, 2.5, 7.41], [0.01, 8.3, 7.91], [2.81, 8.3, 7.91], [1.41, 5.08, 8.73], [-7.02, 11.51, 8.73], [-7.02, 14.31, 10.28], [1.41, 2.28, 10.28], [-7.02, 9.09, 10.27], [1.41, 7.5, 10.27], [0.0, 4.15, 10.31], [-8.42, 12.44, 10.31], [-7.02, 11.51, 11.9], [1.41, 5.08, 11.9], [0.0, 0.0, 12.67], [-8.43, 8.3, 12.67], [1.4, 2.49, 13.16], [-7.02, 14.11, 13.16], [-7.02, 9.96, 14.58], [1.4, 6.63, 14.58], [0.0, 4.15, 15.07], [-8.43, 12.45, 15.07], [-9.85, 9.25, 15.8], [4.2, 7.36, 15.83], [-7.01, 10.18, 17.35], [1.41, 6.44, 17.51], [-6.91, 13.2, 17.53], [1.41, 3.41, 17.51], [-0.02, 0.0, 17.4], [-8.45, 8.32, 17.36], [4.22, 7.37, 19.0], [-9.88, 9.25, 18.93], [0.09, 4.21, 19.99], [2.84, 4.28, 19.94], [1.49, 6.72, 20.26], [-7.26, 9.92, 20.0], [-1.41, 5.8, 7.41], [1.4, 10.8, 7.41], [-5.61, 8.3, 7.91], [-2.81, 8.3, 7.91], [-4.21, 5.08, 8.73], [-1.4, 3.21, 8.73], [-1.4, 6.01, 10.28], [1.41, 10.57, 10.28], [4.21, 9.09, 10.27], [-4.21, 7.5, 10.27], [0.0, 12.44, 10.31], [-2.81, 4.15, 10.31], [-1.4, 3.21, 11.9], [-4.21, 5.08, 11.9], [0.0, 8.3, 12.67], [2.81, 8.3, 12.67], [1.4, 10.78, 13.16], [-1.4, 5.81, 13.16], [-1.4, 1.66, 14.58], [-4.21, 6.63, 14.58], [0.0, 12.45, 15.07], [-2.81, 4.15, 15.07], [1.39, 9.24, 15.86], [-1.41, 7.37, 15.88], [-1.41, 1.88, 17.44], [-4.22, 6.43, 17.47], [-1.4, 4.92, 17.53], [-4.21, 3.4, 17.55], [-0.01, 8.29, 17.47], [2.81, 8.32, 17.43], [-1.41, 7.29, 19.06], [1.42, 9.23, 19.06], [0.01, 12.31, 20.06], [-2.79, 4.27, 20.0], [-4.53, 6.54, 20.25], [-1.4, 1.7, 20.22], [4.04, 9.2, 40.67], [2.19, 6.68, 39.97], [1.95, 3.39, 39.71], [4.71, 7.16, 39.26], [1.08, 5.14, 37.97], [3.88, 9.01, 37.57], [1.36, 2.54, 37.43], [3.58, 5.6, 37.25], [1.14, 5.19, 35.22], [3.34, 8.26, 35.11], [0.89, 1.78, 34.85], [3.64, 5.67, 34.52], [0.07, 3.6, 33.13], [2.77, 7.37, 32.78], [2.58, 4.1, 32.52], [0.51, 1.2, 32.05], [0.29, 3.81, 30.32], [3.83, 9.21, 29.85], [3.64, 5.95, 29.59], [0.72, 1.42, 29.24], [2.77, 7.65, 27.85], [-0.1, 3.23, 27.52], [3.06, 5.05, 27.26], [5.27, 8.12, 27.15], [2.86, 7.73, 24.97], [-0.53, 2.58, 25.14], [2.44, 4.38, 24.82], [-0.25, 0.05, 24.49], [1.52, 5.96, 22.96], [-1.26, 1.44, 22.65], [3.97, 6.23, 21.67], [1.73, 3.4, 22.17], [1.24, 11.27, 40.67], [-0.62, 8.75, 39.97], [-0.86, 5.46, 39.71], [1.9, 9.23, 39.26], [-1.73, 7.21, 37.97], [1.08, 11.08, 37.57], [-1.45, 4.62, 37.43], [0.77, 7.67, 37.25], [-1.67, 7.26, 35.22], [0.53, 10.34, 35.11], [-1.92, 3.85, 34.85], [0.83, 7.74, 34.52], [-2.74, 5.67, 33.13], [-0.03, 9.44, 32.78], [-0.22, 6.18, 32.52], [-2.3, 3.28, 32.05], [-2.52, 5.89, 30.32], [1.02, 11.28, 29.85], [0.83, 8.02, 29.59], [-2.09, 3.49, 29.24], [-0.04, 9.72, 27.85], [-2.91, 5.31, 27.52], [0.26, 7.13, 27.26], [2.46, 10.2, 27.15], [0.07, 9.74, 25.03], [-3.34, 4.59, 25.11], [-0.38, 6.38, 24.58], [-3.03, 2.01, 24.43], [-1.2, 8.25, 22.92], [-3.95, 3.62, 22.47], [1.3, 8.52, 22.07], [-1.17, 5.96, 21.59], [-1.57, 13.35, 40.67], [-3.43, 10.83, 39.97], [-3.67, 7.54, 39.71], [-0.91, 11.31, 39.26], [-4.53, 9.29, 37.97], [-1.73, 13.16, 37.57], [-4.26, 6.69, 37.43], [-2.04, 9.75, 37.25], [-4.48, 9.34, 35.22], [-2.27, 12.41, 35.11], [-4.73, 5.92, 34.85], [-1.98, 9.82, 34.52], [-5.55, 7.75, 33.13], [-2.84, 11.52, 32.78], [-3.03, 8.25, 32.52], [-5.11, 5.35, 32.05], [-5.33, 7.96, 30.32], [-1.79, 13.36, 29.85], [-1.98, 10.1, 29.59], [-4.89, 5.57, 29.24], [-2.85, 11.8, 27.85], [-5.71, 7.38, 27.52], [-2.55, 9.2, 27.26], [-0.34, 12.27, 27.15], [-2.73, 11.93, 25.08], [-6.3, 6.41, 24.58], [-3.11, 8.46, 24.66], [-0.12, 12.25, 24.45], [-3.89, 10.36, 23.1], [-6.83, 6.11, 21.31], [-1.43, 10.97, 22.35], [-3.47, 8.3, 21.55], [-4.38, 15.42, 40.67], [-6.23, 12.9, 39.97], [-6.48, 9.61, 39.71], [-3.72, 13.38, 39.26], [-7.34, 11.36, 37.97], [-4.54, 15.23, 37.57], [-7.07, 8.77, 37.43], [-4.85, 11.82, 37.25], [-7.28, 11.41, 35.22], [-5.08, 14.48, 35.11], [-7.53, 8.0, 34.85], [-4.79, 11.89, 34.52], [-8.35, 9.82, 33.13], [-5.65, 13.59, 32.78], [-5.84, 10.33, 32.52], [-7.92, 7.42, 32.05], [-8.14, 10.04, 30.32], [-4.6, 15.43, 29.85], [-4.78, 12.17, 29.59], [-7.7, 7.64, 29.24], [-5.66, 13.87, 27.85], [-8.52, 9.46, 27.52], [-5.36, 11.28, 27.26], [-3.15, 14.35, 27.15], [-5.67, 14.03, 25.06], [-8.93, 8.75, 25.16], [-5.85, 10.64, 24.84], [-3.19, 14.52, 24.45], [-6.89, 12.42, 23.17], [-9.66, 7.88, 22.61], [-4.22, 12.9, 22.49], [-6.25, 10.19, 22.08]], "largest_force_eV_per_A": 0.05}, "notes_on_the_results": {"warnings": ["The joined cell has rearranged, moving an atom of Se in TaSe₃ by 1.4 Å, and another search could end elsewhere.", "The crystals have begun to react or mix, and the values include that. These atoms have lost at least half of their shortest bonds to their own crystal, and are bonded to the other: 1 Se of TaSe₃ (from Ta to Al)."]}, "run_times": ["structure search with the learned potential PET-MAD and D3 (236 atoms): 506 s on 16 vCPUs (AMD EPYC).", "r²SCAN+rVV10 relaxation of a slab in our DFT code, 3 runs (108 to 236 atoms): 85 to 2,182 s each on 16 vCPUs (AMD EPYC, Intel Xeon).", "r²SCAN+rVV10 single point of a slab in our DFT code (236 atoms): 402 s on 60 vCPUs (Intel Xeon).", "r²SCAN+rVV10 single point of a slab in our DFT code, 2 runs (108 to 128 atoms): 63 to 200 s each on 16 vCPUs (AMD EPYC)."]}